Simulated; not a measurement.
{"formula": "Sc2GeN", "space_group": "R-3m", "property": "vacancy", "of": {"defect": "N vacancy", "charge": 0}, "method": {"name": "r²SCAN supercell, relaxed in a fixed cell", "program": "dft", "known_error": "In 25 pure metals the vacancy's energy was 0.3 eV from the measured one on average and up to 1.1 eV off; no alloy or metallic compound was checked, and of magnetic compounds only two oxides, whose O vacancies were 0.3 and 0.9 eV too high."}, "notes": ["It is in a supercell of 48 atoms that repeats every 9.5 Å.", "In the compound the chemical potential of N is at most its element's, and wherever it is lower, the vacancy costs less by as much."], "structure": {"cell": {"a": 3.245, "c": 20.168}, "sites": [["Sc", "6c", 0, 0, 0.2271], ["Ge", "3a", 0, 0, 0], ["N", "3b", 0, 0, 0.5]], "relaxed_in": "r²SCAN", "starting_structure": "a guess, made by putting other elements into a known structure and scaling its cell"}, "values": {"formation_energy_with_its_atom_put_in_its_element_eV": 5.1, "the_same_with_no_atom_moved_eV": 5.46, "element_as": "N₂ molecules", "change_of_net_moment_muB": 0.0}, "ground_state": {"method": "r²SCAN", "program": "dft", "energy_above_hull_meV_per_atom": 115, "magnetic_order": "none"}, "notes_on_the_results": {"notes": ["Relaxing moves the nearest atoms: 6 Sc by 0.12 Å outwards on average.", "A learned potential (PET-OMat) gave DFT its first guess, and found no other low minimum by pushing the atoms around this vacancy."]}, "run_times": {"this_property": ["The learned potential PET-OMat, relaxations of a supercell with a vacancy (47 atoms, 1 defect position): 28 s on 16 vCPUs (Intel Xeon).", "r²SCAN relaxation in a fixed cell, 2 runs (24 k-points, 5 steps): 22 s (47 atoms) and 27 s (48 atoms) on 16 vCPUs (AMD EPYC).", "r²SCAN single point, 4 runs (47 atoms): from 15 s (24 k-points) to 73 s (180 k-points) on 16 vCPUs (AMD EPYC), summing to 2.7 min.", "r²SCAN single point, 2 runs (4 atoms): 6 s (288 k-points) and 17 s (2,160 k-points) on 4 vCPUs (AMD EPYC).", "Together these used 65 vCPU-minutes.", "Its runs, timed or not, include those on the perfect crystal, but not any shared ones behind its element's energy."]}}